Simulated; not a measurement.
{"formula": "HfMnRh2", "space_group": "Fm-3m", "property": "relaxed structure and formation energy", "method": {"name": "r²SCAN", "program": "dft", "known_error": "On magnetic metals in our tests, it missed measured formation enthalpies by 0.08 eV per atom and volumes by 2% on average. Its competing phases and elements may have used any of our builds. Put on one zero, their energies agreed within 0.13 meV per atom in nine of ten, but about one magnetic run in fifty ended in another state."}, "notes": ["A learned potential took the relaxation's first steps, and DFT finished it. No distortion of lower symmetry was looked for, except any that an order of spins or orbitals brings, so the crystal may be unstable against one.", "The values with spin–orbit coupling rest on a further run, with no atom moved and the spins started along c. All the others leave it out.", "The hull is built from a list of measured and predicted phases of these elements, in the same method. Most of those were relaxed by a learned potential and then loosely by DFT, which in a few left the potential's cell as it was.", "In our tests the cohesive energies of 22 transition metals missed by 0.4 eV per atom on average, and a compound carries its elements' errors in proportion.", "The states at the Fermi level are averaged over about 0.1 eV.", "The formation energy is relative to hcp Hf, antiferromagnetic δ-Mn (lower in r²SCAN than its usual form) and fcc Rh.", "The relaxed crystal is itself among the listed phases, one from the Materials Project.", "r²SCAN can give a metal moments that are too large, or that the real one lacks, and can choose the wrong order."], "structure": {"cell": {"a": 6.301}, "sites": [["Hf", "4a", 0, 0, 0], ["Mn", "4b", 0.5, 0.5, 0.5], ["Rh", "8c", 0.25, 0.25, 0.25]], "relaxed_in": "r²SCAN", "before_relaxation": {"source": "a calculated one from the Open Quantum Materials Database", "space_group": "Fm-3m", "cell": {"a": 6.318}, "sites": [["Hf", "4a", 0, 0, 0], ["Mn", "4b", 0.5, 0.5, 0.5], ["Rh", "8c", 0.25, 0.25, 0.25]]}}, "values": {"formation_energy_eV_per_atom": -0.827, "energy_above_hull_meV_per_atom": 0, "cohesive_energy_eV_per_atom": 5.95, "band_gap_eV": 0.0, "states_at_fermi_level_per_eV_per_atom": 0.26, "unenhanced_sommerfeld_coefficient_mJ_per_K2_per_mol_of_atoms": 0.61, "density_g_per_cm3": 11.66, "volume_Å3_per_atom": 15.63, "magnetic_order": "ferromagnetic", "kind_of_order_is_decided_in_this_method": true, "net_moment_μB_per_formula_unit": 4.85, "formation_energy_with_spin_orbit_eV_per_atom": -0.831, "band_gap_with_spin_orbit_eV": 0.0, "states_at_fermi_level_with_spin_orbit_per_eV_per_atom": 0.19, "dimensions_of_bonding": 3, "is_polar": false, "nearest_neighbours_Å": {"Hf–Rh": 2.73, "Mn–Rh": 2.73}, "neighbours": {"Hf": "8 Rh at 2.73 Å and 6 Mn at 3.15 Å", "Mn": "8 Rh at 2.73 Å and 6 Hf at 3.15 Å", "Rh": "4 Mn at 2.73 Å, 4 Hf at 2.73 Å and 6 Rh at 3.15 Å"}, "lowest_mixture_of_other_formulas": [{"formula": "HfMn2Rh3", "space_group": "P-3m1", "share_of_atoms": 0.75, "formation_energy_eV_per_atom": -0.739, "structure_is_from": "our own calculations"}, {"formula": "HfRh", "space_group": "Cmcm", "share_of_atoms": 0.25, "formation_energy_eV_per_atom": -0.946, "structure_is_by_analogy": true}], "energy_above_that_mixture_meV_per_atom": -36}, "notes_on_the_results": {"notes": ["Another structure of this formula, one from OQMD in space group P4/mmm, is level with the crystal, and has nearly the same volume.", "Its electrons could fill whole bands, but these overlap the next by at least 1.81 eV."]}, "run_times": {"relaxation_and_ground_state": ["The learned potential PET-OMat, first guess at the structure, which DFT may not use (4 atoms): 9 s on 4 vCPUs (AMD EPYC).", "r²SCAN single point, 6 runs (spin-polarised): from 5 s (4 atoms, 5×5×5 k-mesh) to 17 s (8 atoms, 512 k-points, light settings) on 4 vCPUs (AMD EPYC), summing to 59 s.", "r²SCAN single point, 3 runs (spin-polarised): from 12 s (8 atoms, 864 k-points) to 14 s (16 atoms, 256 k-points, light settings) on 16 vCPUs (AMD EPYC), summing to 40 s.", "r²SCAN relaxation (4 atoms, 9×9×9 k-mesh, spin-polarised, 5 steps): 13 s on 4 vCPUs (AMD EPYC).", "r²SCAN relaxation, 2 runs (spin-polarised): 10 s (4 atoms, 15×15×15 k-mesh, 4 steps) and 22 s (8 atoms, 864 k-points, 5 steps) on 16 vCPUs (AMD EPYC).", "r²SCAN single point with band energies (4 atoms, 15×15×15 k-mesh, bands at 132 k-points, spin-polarised): 23 s on 4 vCPUs (AMD EPYC).", "r²SCAN single point with density of states (4 atoms, 13×13×13 k-mesh, spin-polarised): 14 s on 4 vCPUs (AMD EPYC).", "r²SCAN+SOC single point with density of states (4 atoms, 13×13×13 k-mesh): 23 s on 16 vCPUs (AMD EPYC).", "Together these used 33 vCPU-minutes."]}}